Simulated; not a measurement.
{"formula": "Cr2ZnN", "space_group": "R3m", "property": "orbital make-up of the electronic states", "method": {"name": "r²SCAN, with Löwdin's projections of the states", "program": "our DFT code", "known_error": "In our tests on 61 crystals, our DFT code and VASP agreed within 0.05 eV on a centre and 1 point on a share nine times in ten, but another choice of orbitals often changes a share by 10 to 60% of itself, and typically moves a centre by 0.1 eV, or by 0.3 for an early metal's d and 0.7 for a metal's p."}, "notes": ["Our DFT code projects the states on free atoms' orbitals, made orthogonal by Löwdin's method, and our own script averages over energy, so counts and shares are approximate.", "A shell's centre is the mean energy of the middle 80% of its filled states, over all its element's atoms, and its marks are the means around their 10% and 90% points. Its count includes its share of the bonds, so a formally empty shell has one too.", "What a shell has below the lowest energy that is counted, as in the 2s bands of N, O and F, is left out, so its count can be short.", "In our tests against measurement (in arXiv:1505.05245 and arXiv:2007.11150), r²SCAN put the d states of Zn and Cd 1.6 to 3.2 eV too high.", "Energies are from the Fermi level, and states are counted down to −12 eV, or −17 for Zn 3d. A shell may have gaps between its marks, so its centre is a mean and needn't be a level. Weight in a distant band can pull a mark far out, and the centre too.", "Densities of states are of both spins, and are converged to about 5%, except beside narrow peaks and in dips. Those at the Fermi level are averaged over about 0.1 eV, so beside a steep edge they take in its tail.", "The rest of the states lies in shells that aren't named, such as most elements' outer s, or in no orbital, as between the atoms. Most metals' empty p shells aren't projected on, so their neighbours' counts and shares take in part of that weight.", "The remaining notes are on the crystal's structure and ground state.", "A non-collinear magnetic order, of which none was calculated, may be lower.", "r²SCAN can give a metal moments that are too large, or that the real one lacks, and can choose the wrong order.", "r²SCAN puts the magnetic metals Cr, Fe and Co too low in energy beside many of their compounds, so this crystal's energy above the hull may be too high."], "caution": "The crystal's structure or ground state is in some doubt; see the notes after the results.", "values": {"filled_shells": {"Cr 3d": {"electrons_per_atom": 4.9, "centre_eV": -2.51, "lower_mark_eV": -6.2, "upper_mark_eV": -0.8}, "Zn 3d": {"electrons_per_atom": 10.0, "centre_eV": -7.24, "lower_mark_eV": -7.7, "upper_mark_eV": -6.8}, "N 2p": {"electrons_per_atom": 4.2, "centre_eV": -5.79, "lower_mark_eV": -7.5, "upper_mark_eV": -2.5}}, "states_at_the_fermi_level_per_eV_per_atom": 0.21, "mean_states_per_eV_per_atom_in_ranges_from_the_fermi_level": {"−1.5 to 0 eV": 0.64, "−0.3 to 0 eV": 0.28, "0 to 0.3 eV": 0.35, "0 to 1.5 eV": 0.5}, "shares_at_the_fermi_level_percent": {"Cr 3d": 82, "N 2p": 5, "Zn 3d": 1, "the rest": 12}, "states_at_the_fermi_level_per_eV_per_atom_of_its_element": {"Cr 3d": 0.35, "Zn 3d": 0.005, "N 2p": 0.041}}, "structure": {"cell": {"a": 2.799, "c": 20.33}, "sites": [["Cr", "3a", 0, 0, 0], ["Cr", "3a", 0, 0, 0.216], ["Zn", "3a", 0, 0, 0.4405], ["N", "3a", 0, 0, 0.6081]], "relaxed_in": "r²SCAN", "starting_structure": "a calculated one from the Alexandria database"}, "ground_state": {"method": "r²SCAN", "program": "our DFT code", "energy_above_hull_meV_per_atom": 126, "magnetic_order": "antiferromagnetic"}, "notes_on_the_results": {"notes": ["Within 1.5 eV of the Fermi level the density of states, per eV and atom and averaged over about 0.1 eV, is highest (0.99) at −1.40 eV. Within 1.5 eV of the Fermi level it is lowest (0.21) at −0.05 eV.", "The remaining notes are on the crystal's structure and ground state.", "In its magnetic order, a distortion strains the crystal by up to 0.9% and shifts atoms by up to 0.06 Å, which is averaged out in the structure that is given."]}, "run_times": {"this_property": ["Our DFT code, r²SCAN single point with density of states (16 atoms, 336 k-points, 1,680-point k-mesh for the density of states, spin-polarised): 2.7 min on 16 vCPUs (AMD EPYC)."]}}